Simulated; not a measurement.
{"formula": "La2AgAu3", "space_group": "Imm2", "property": "relaxed structure and formation energy", "method": {"name": "r²SCAN", "program": "our DFT code", "known_error": "On alloys and other crystals with few anions or none in our tests, it missed measured formation enthalpies by 0.05 eV per atom and volumes by 1.5% on average. Its competing phases and elements may have used any of our builds. Put on one zero, their energies agreed within 0.13 meV per atom in nine of ten, but about one magnetic run in fifty ended in another state."}, "notes": ["A learned potential took the relaxation's first steps, and DFT finished it. No distortion of lower symmetry was looked for, except any that an order of spins or orbitals brings, so the crystal may be unstable against one.", "The values with spin–orbit coupling rest on a further run, with no atom moved. All the others leave it out. In our tests on six compounds, our DFT code and VASP differed by 0.01 eV per atom on average in the coupling's effect on the formation energy.", "The hull is built from a list of measured and predicted phases of these elements, in the same method. Most of those were relaxed by a learned potential and then loosely by DFT, which in a few left the potential's cell as it was.", "In our tests the cohesive energies of 22 transition metals missed by 0.4 eV per atom on average, and a compound carries its elements' errors in proportion.", "The states at the Fermi level are averaged over about 0.1 eV.", "A label such as La1 counts that element's sites, in the structure's order.", "The formation energy is relative to double hcp La, fcc Ag and fcc Au."], "values": {"formation_energy_eV_per_atom": -0.71, "energy_above_hull_meV_per_atom": 51, "cohesive_energy_eV_per_atom": 4.21, "band_gap_eV": 0.0, "states_at_fermi_level_per_eV_per_atom": 0.49, "unenhanced_sommerfeld_coefficient_mJ_per_K2_per_mol_of_atoms": 1.16, "density_g_per_cm3": 10.65, "volume_Å3_per_atom": 25.39, "magnetic_order": "none", "formation_energy_with_spin_orbit_eV_per_atom": -0.725, "band_gap_with_spin_orbit_eV": 0.0, "states_at_fermi_level_with_spin_orbit_per_eV_per_atom": 0.49, "dimensions_of_bonding": 3, "is_polar": true, "nearest_neighbours_Å": {"Ag–Au": 2.68, "Au–Au": 2.73, "La–Au": 3.16}, "neighbours": {"La1": "8 Au (4 at 3.16, 2 at 3.65 and 2 at 3.82 Å) and 4 Ag at 3.28 Å", "La2": "10 Au (8 at 3.22 and 2 at 3.77 Å) and 2 Ag at 3.72 Å", "Ag": "3 Au (2 at 2.68 and 1 at 2.73 Å) and 6 La (4 at 3.28 and 2 at 3.72 Å)", "Au1": "2 Au at 2.73 Å, 1 Ag at 2.73 Å and 6 La (4 at 3.16 and 2 at 3.77 Å)", "Au2": "3 Au (2 at 2.73 and 1 at 2.75 Å) and 6 La (4 at 3.22 and 2 at 3.65 Å)", "Au3": "2 Ag at 2.68 Å, 1 Au at 2.75 Å and 6 La (4 at 3.22 and 2 at 3.82 Å)"}, "lowest_mixture_of_other_formulas": [{"formula": "La3AgAu5", "space_group": "Cmcm", "share_of_atoms": 0.75, "formation_energy_eV_per_atom": -0.803, "structure_is_by_analogy": true}, {"formula": "LaAgAu", "space_group": "P-62m", "share_of_atoms": 0.25, "formation_energy_eV_per_atom": -0.636, "structure_is_from": "our own calculations"}], "energy_above_that_mixture_meV_per_atom": 51}, "structure": {"cell": {"a": 4.119, "b": 4.114, "c": 17.981}, "sites": [["La", "2a", 0, 0, 0], ["La", "2b", 0, 0.5, 0.2437], ["Ag", "2a", 0, 0, 0.4161], ["Au", "2a", 0, 0, 0.568], ["Au", "2b", 0, 0.5, 0.6677], ["Au", "2b", 0, 0.5, 0.8206]], "relaxed_in": "r²SCAN", "before_relaxation": {"source": "a calculated one from the Alexandria database", "space_group": "Imm2", "cell": {"a": 4.121, "b": 4.127, "c": 18.219}, "sites": [["La", "2a", 0, 0, 0], ["La", "2b", 0, 0.5, 0.2433], ["Ag", "2a", 0, 0, 0.4164], ["Au", "2a", 0, 0, 0.5676], ["Au", "2b", 0, 0.5, 0.6676], ["Au", "2b", 0, 0.5, 0.8197]]}}, "notes_on_the_results": {"notes": ["Another structure of this formula, one from OQMD in space group Fmmm, lies 43 meV per atom below the crystal. That structure has a formation energy of −0.753 eV per atom and 24.4 Å³ per atom, and is listed with 12 atoms in its primitive cell. On its own mesh of k-points, that structure's gap is zero in r²SCAN.", "No lower state came from starting with parallel or opposed spins."]}, "run_times": {"relaxation_and_ground_state": ["The learned potential PET-MAD, first guess at the structure, which DFT may not use (6 atoms): 11 s on 4 vCPUs (AMD EPYC).", "Our DFT code, r²SCAN single point, 8 runs: from 16 s (6 atoms, 64 k-points, spin-polarised) to 62 s (12 atoms, 100 k-points, spin-polarised, light settings) on 4 vCPUs (Intel Xeon), summing to 3.9 min.", "Our DFT code, r²SCAN single point, 3 runs (12 atoms, 100 k-points, spin-polarised, light settings): 15 to 26 s each on 16 vCPUs, summing to 56 s.", "Our DFT code, r²SCAN relaxation (6 atoms, 243 k-points, 6 steps): 46 s on 4 vCPUs (Intel Xeon).", "Our DFT code, r²SCAN relaxation (6 atoms, 576 k-points, 4 steps): 27 s on 16 vCPUs (AMD EPYC).", "Our DFT code, r²SCAN single point with band energies (6 atoms, 320 k-points, bands at 282 k-points): 16 s on 16 vCPUs (Intel Xeon).", "Our DFT code, r²SCAN single point with density of states (6 atoms, 147 k-points, 1,176-point k-mesh for the density of states): 28 s on 4 vCPUs (Intel Xeon).", "Our DFT code, r²SCAN+SOC single point with density of states (6 atoms, 147 k-points, 1,176-point k-mesh for the density of states): 35 s on 16 vCPUs (Intel Xeon).", "Together these used 57 vCPU-minutes."]}}